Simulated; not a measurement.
{"formula": "BeO", "space_group": "P6_3mc", "property": "sound speeds, the Debye temperature, and rough estimates of the thermal conductivity", "method": {"name": "Christoffel's equation for sound, starting from the crystal as relaxed in revPBE+D3", "program": "dft", "run_in": "revPBE+D3", "by_quantity": ["Debye temperature, longitudinal speed of sound, transverse speed of sound: revPBE+D3, from the elastic constants"], "in_general": "The elastic constants, from strained cells in the ground state's own method, give the speeds and the Debye temperature. Cahill's model gives the conductivity of a glass, and Slack's formula a rough one for the crystal, with no scattering calculated and the anharmonicity guessed from Poisson's ratio. In our test on 51 measured crystals, with r²SCAN's elastic constants, Slack's was typically off by a factor of 2.6, either way. The ground state's own program gives the stresses. Our own scripts fit the elastic constants to them, and apply the published formulas."}, "values": {"longitudinal_sound_speed_of_a_polycrystal_in_km/s": 11.88, "shear_sound_speed_of_a_polycrystal_in_km/s": 7.23, "Debye_mean_of_the_sound_speeds_in_km/s": 7.97, "highest_sound_speed_in_any_direction_in_km/s": 12.61, "lowest_sound_speed_in_any_direction_in_km/s": 6.8, "acoustic_impedance_of_a_polycrystal_in_MRayl": 36.2, "Debye_temperature_from_the_elastic_constants_in_K": 1252, "least_lattice_thermal_conductivity_at_300_K_by_Cahill's_model_in_W/(m_K)": 1.96, "lattice_thermal_conductivity_at_300_K_by_Slack's_formula_in_W/(m_K)": 117.4}, "structure": {"cell": {"a": 2.685, "c": 4.361}, "sites": [["Be", "2b", "1/3", "2/3", 0], ["O", "2b", "1/3", "2/3", 0.3776]], "relaxed_in": "revPBE+D3", "starting_structure": "a measured one from the Crystallography Open Database"}, "notes_on_the_results": {"notes": ["Sound, from the elastic constants by the DFT code's revPBE+D3: in a polycrystal 11.88 km/s lengthwise and 7.23 in shear, from a bulk modulus of 218 GPa, a shear modulus of 159 GPa and a density of 3.05 g/cm³. Its acoustic impedance is 36.2 MRayl.", "The three waves' speeds in km/s are 12.09, 7.25 and 6.80 along a; 12.61, 6.80 and 6.80 along c. Over all directions they range from 6.80 to 12.61.", "Debye temperature: 1252 K, from a mean speed of 7.97 km/s, which is over the single crystal's directions and weights the slowest waves most.", "Cahill's model gives 1.96 W/(m K) at 300 K for the conductivity that its lattice would have as a glass, which is roughly the least that it could have.", "Slack's formula gives 120 W/(m K) at 300 K, for 4 atoms in the primitive cell and a Grüneisen parameter of 1.31, which is only guessed from Poisson's ratio, 0.21. No scattering of phonons was calculated."]}, "run_times": {"this_calculation": ["revPBE+D3 relaxation in a fixed cell for the elastic constants, 4 runs (4 atoms, 847 k-points): from 2 s (3 steps) to 6 s (4 steps) on 4 vCPUs (Intel Xeon), summing to 17 s."]}}